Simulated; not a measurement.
{"formula": "TlPuGeO5", "space_group": "P-1", "property": "band gap", "method": {"name": "HSE06, without phonons or spin–orbit coupling", "program": "dft", "known_error": "We have no test on such magnets, and in our tests on four magnetic dioxides of actinides HSE06 missed the measured gap by 0.3 eV on average."}, "notes": ["The least direct gap is taken within one spin.", "HSE06's band edges were sought on its k-mesh, at points where the ground state's bands lie at or near their edges, and where its own levels pointed to a narrower gap. So a place that symmetry doesn't fix is usually taken from those bands, and is only rough.", "Spin–orbit coupling, which is left out, splits a partly filled f shell, and may change this gap markedly.", "Coordinates of k are in the reciprocal axes of the conventional cell.", "The remaining notes are on the crystal's structure and ground state.", "A partly filled 5f shell has several states in r²SCAN, and a calculation can end in one that is up to 0.1 eV per atom above the lowest, with another gap and another ranking of the magnetic orders. An order of the 5f electrons can distort a crystal far more here than it really does: in our tests it strained a cubic one by 3.5%.", "r²SCAN puts the filled 5f levels of plutonium too high and the empty ones too low, so the real gap may be much wider than r²SCAN's, as it was by 1.5 to 2 eV in our tests of three dioxides.", "r²SCAN can choose the wrong magnetic order, or give one to a crystal that really has none."], "caution": "The crystal's structure or ground state is in some doubt; see the notes after the results.", "values": {"band_gap_eV": 1.79, "gap_type": "indirect", "valence_top_at": "zone-boundary point k = (0.5, −0.5, 0.5)", "conduction_bottom_at": "zone-boundary point k = (0, 0.5, 0)", "least_direct_gap_eV": 1.98, "least_direct_gap_at": "near k = (0.38, −0.48, 0.26)", "band_gap_with_spin_orbit_eV": null}, "structure": {"cell": {"a": 5.853, "b": 6.227, "c": 7.822, "alpha": 111.79, "beta": 99.17, "gamma": 105.53}, "sites": [["Tl", "2i", 0.3524, 0.6688, 0.1939], ["Pu", "1a", 0, 0, 0], ["Pu", "1b", 0, 0, 0.5], ["Ge", "2i", 0.3151, 0.6783, 0.6969], ["O", "2i", 0.0183, 0.1348, 0.7834], ["O", "2i", 0.0942, 0.7018, 0.8291], ["O", "2i", 0.2602, 0.3638, 0.5628], ["O", "2i", 0.2912, 0.8449, 0.5604], ["O", "2i", 0.3884, 0.1921, 0.1363]], "relaxed_in": "r²SCAN", "starting_structure": "a calculated one from the Alexandria database"}, "ground_state": {"method": "r²SCAN", "program": "dft", "energy_above_hull_meV_per_atom": 92, "band_gap_eV": 0.92, "band_gap_with_spin_orbit_eV": 0.91, "magnetic_order": "ferromagnetic"}, "notes_on_the_results": {"notes": ["Both edges belong to the majority spin.", "HSE06 with spin–orbit coupling isn't set up here for magnets. The change that the coupling makes in r²SCAN would leave a gap of 1.78 eV, but what it does to this partly filled shell there needn't hold in HSE06.", "The remaining notes are on the crystal's structure and ground state.", "The crystal's relaxation began in space group C2/c with 16 atoms in the primitive cell, and didn't keep that symmetry.", "The ground state's moments on plutonium are the spins alone, without the orbital moments that spin–orbit coupling brings. The real moments on plutonium, and their order, may be quite different, or they may vanish."]}, "run_times": {"this_property": ["HSE06 single point with band energies, 3 runs (16 atoms, 36 k-points, spin-polarised): from 15 min (bands at 2 k-points) to 18 min (bands at 7 k-points) on 16 vCPUs (Intel Xeon), summing to 49 min.", "PBEsol+U single point, 2 runs (16 atoms, 12 k-points, spin-polarised): 19 to 48 s each on 4 vCPUs (Intel Xeon).", "PBEsol+U search for the lowest filling of the orbitals (16 atoms, 12 k-points, spin-polarised, light settings): 1.7 min on 4 vCPUs (Intel Xeon).", "Together these used 13 vCPU-hours."]}}